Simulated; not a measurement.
{"material": "In₂Se₃-tet on GaGeTe", "family": "stacked monolayers of unlike semiconductors", "design": {"first": "GaGeTe", "second": "In2Se3-tet"}, "what": "The band offsets of one monolayer on another. The barrier for an electron is the second sheet's conduction edge less the first's, and for a hole the first's valence edge less the second's. Where a sheet's two faces are of different elements, the one named last faces the other sheet. A polar sheet's free structure may be given either way up. No sheet's stability was tested. Structures are Cartesian, in Å.", "method": "Each free sheet is relaxed in r²SCAN+rVV10 within its structure type, after a rough relaxation in PBEsol. Its band edges against the vacuum are HSE06's, with r²SCAN's shift by spin–orbit coupling. A slightly strained common cell, relaxed in r²SCAN+rVV10, adds the dipole that joining makes. It stands for a twisted or incommensurate stack, on which the spacing and binding depend. The sheets' mixing of states and screening of each other are left out, as are excitons, and an alloy is one ordered cell. All is in VASP, without spin polarisation.", "check_against_measurements": {"summary": "No barrier for electrons was scored against a measurement in this family. Five between dichalcogenides of Mo, W or Pt were missed by 0.07 eV on average (Baranowski 2017, Li 2021, Catanzaro 2023, Zhao 2024, Zhang 2025). The one that was found for another sheet, from MoS₂ into BN, is converted from two measurements for holes that disagree (Xing 2020, Huberich 2026), and the calculation is 1.3 eV under their mean. The barrier for holes failed its check, mostly through doubtful measurements that it missed by up to 2.8 eV, as from WSe₂ into SnS₂ (Zribi 2019). It was 0.4 to 0.5 eV too small into BN from three dichalcogenides (Ulstrup 2019, Sushko 2020, Magorrian 2022), and 0.4 too large from MoSe₂ into PbI₂ (Xiao 2020). From WS₂ into GaS it is 0.97 eV, against 0.58 for stoichiometric GaS and 0.92 for a sulphur-poor film (Lu 2021). The least change below is a guess from those misses. No binding energy was checked.", "properties": {"barrier for electrons": {"bar": "unchecked", "least_change_taken_as_resolved": "0.6 eV"}}, "failed": {"barrier for holes": "an error in a change of 1.12 eV, against a bar of 0.35 and 1.07 for predicting no change, mostly through three doubtful measurements among nine"}}, "caution": "Some of these results are doubtful; see the notes after them.", "first": {"name": "GaGeTe", "formula": "GaGeTe", "structure_type": "a honeycomb of Ge between two of GaTe", "edges_against_the_facing_vacuum_eV": {"r2SCAN": {"valence": -5.167, "conduction": -3.912}, "HSE06": {"valence": -5.391, "conduction": -3.722}, "HSE06_with_spin_orbit_shift": {"valence": -5.299, "conduction": -3.714}}, "edges_in_this_cell's_zone": ["0.07 Å⁻¹ from Γ", "Γ"], "gap_eV": 1.585, "least_direct_gap_eV": 1.588, "vacuum_rise_from_far_to_facing_side_eV": 0.0, "before_relaxing": {"symbols": ["Ga", "Ge", "Te", "Ge", "Ga", "Te"], "cell": [[4.131088, 0.0, 0.0], [-2.065544, 3.577627, 0.0], [0.0, 0.0, 22.272338]], "positions": [[0.0, 0.0, 14.005395], [0.0, 0.0, 11.530852], [0.0, 2.385085, 15.272338], [2.065544, 1.192542, 10.741486], [2.065544, 1.192542, 8.266943], [0.0, 2.385085, 7.0]]}, "relaxed": {"symbols": ["Ga", "Ge", "Te", "Ge", "Ga", "Te"], "cell": [[4.049257, 0.0, 0.0], [-2.024629, 3.50676, 0.0], [0.0, 0.0, 22.171237]], "positions": [[0.0, 0.0, 13.910005], [0.0, 0.0, 11.484491], [0.0, 2.33784, 15.171237], [2.024629, 1.16892, 10.686745], [2.024629, 1.16892, 8.261232], [0.0, 2.33784, 7.0]]}}, "second": {"name": "In2Se3-tet", "formula": "In2Se3", "structure_type": "the polar α form, whose octahedral In is nearer the other sheet for oct, and whose tetrahedral In for tet", "edges_against_the_facing_vacuum_eV": {"r2SCAN": {"valence": -5.31, "conduction": -4.104}, "HSE06": {"valence": -5.556, "conduction": -3.999}, "HSE06_with_spin_orbit_shift": {"valence": -5.501, "conduction": -3.997}}, "edges_in_this_cell's_zone": ["Γ", "Γ"], "gap_eV": 1.504, "least_direct_gap_eV": 1.504, "vacuum_rise_from_far_to_facing_side_eV": -1.433, "before_relaxing": {"symbols": ["Se", "In", "Se", "In", "Se"], "cell": [[4.0348, 0.0, 0.0], [-2.0174, 3.494239, 0.0], [0.0, 0.0, 20.217328]], "positions": [[0.0, 0.0, 7.0], [0.0, 2.329493, 8.199109], [0.0, 2.329493, 10.819109], [2.0174, 1.164746, 12.018218], [0.0, 0.0, 13.217328]]}, "relaxed": {"symbols": ["Se", "In", "Se", "In", "Se"], "cell": [[4.032916, 0.0, 0.0], [-2.016458, 3.492607, 0.0], [0.0, 0.0, 20.744168]], "positions": [[0.0, 0.0, 7.0], [-0.0, 2.328405, 8.237844], [-0.0, 2.328405, 10.748834], [2.016458, 1.164202, 12.42927], [0.0, 0.0, 13.744168]]}}, "alignment": "type II, with electrons in In₂Se₃-tet and holes in GaGeTe, 1.40 eV apart", "barriers_from_first_into_second_eV": {"electron": -0.183, "hole": 0.103}, "stack": {"principal_strains": [[-0.002, -0.002], [0.002, 0.002]], "spacing_A": 3.665, "rigid_binding_meV_per_A2": 12.18, "rise_of_second_sheet_by_the_dipole_eV": 0.1, "before_relaxing": {"symbols": ["Ga", "Ge", "Te", "Ge", "Ga", "Te", "Ga", "Ge", "Te", "Ge", "Ga", "Te", "Ga", "Ge", "Te", "Ge", "Ga", "Te", "Ga", "Ge", "Te", "Ge", "Ga", "Te", "Ga", "Ge", "Te", "Ge", "Ga", "Te", "Ga", "Ge", "Te", "Ge", "Ga", "Te", "Ga", "Ge", "Te", "Ge", "Ga", "Te", "Se", "In", "Se", "In", "Se", "Se", "In", "Se", "In", "Se", "Se", "In", "Se", "In", "Se", "Se", "In", "Se", "In", "Se", "Se", "In", "Se", "In", "Se", "Se", "In", "Se", "In", "Se", "Se", "In", "Se", "In", "Se"], "cell": [[10.691732, 0.0, 0.0], [5.345866, 9.259311, 0.0], [0.0, 0.0, 32.344405]], "positions": [[9.164342, 7.936552, 13.910005], [9.164342, 7.936552, 11.484491], [10.691732, 6.172874, 15.171237], [8.400646, 5.731954, 10.686745], [8.400646, 5.731954, 8.261232], [10.691732, 6.172874, 7.0], [12.982818, 6.613793, 13.910005], [12.982818, 6.613793, 11.484491], [3.818475, 4.850115, 15.171237], [12.219122, 4.409195, 10.686745], [12.219122, 4.409195, 8.261232], [3.818475, 4.850115, 7.0], [6.109561, 5.291035, 13.910005], [6.109561, 5.291035, 11.484491], [7.636951, 3.527356, 15.171237], [5.345866, 3.086436, 10.686745], [5.345866, 3.086436, 8.261232], [7.636951, 3.527356, 7.0], [9.928037, 3.968276, 13.910005], [9.928037, 3.968276, 11.484491], [11.455427, 2.204598, 15.171237], [9.164342, 1.763678, 10.686745], [9.164342, 1.763678, 8.261232], [11.455427, 2.204598, 7.0], [3.054781, 2.645517, 13.910005], [3.054781, 2.645517, 11.484491], [4.582171, 0.881839, 15.171237], [2.291085, 0.440919, 10.686745], [2.291085, 0.440919, 8.261232], [4.582171, 0.881839, 7.0], [6.873257, 1.322759, 13.910005], [6.873257, 1.322759, 11.484491], [13.746513, 8.818391, 15.171237], [11.455427, 8.377471, 10.686745], [11.455427, 8.377471, 8.261232], [13.746513, 8.818391, 7.0], [0.0, 0.0, 13.910005], [0.0, 0.0, 11.484491], [6.873256, 7.495632, 15.171237], [4.58217, 7.054712, 10.686745], [4.58217, 7.054712, 8.261232], [6.873256, 7.495632, 7.0], [12.529123, 8.106552, 18.600237], [13.292818, 5.901954, 19.838081], [13.292818, 5.901954, 22.349071], [11.001732, 6.342874, 24.029507], [12.529123, 8.106552, 25.344405], [8.710647, 6.783793, 18.600237], [9.474342, 4.579195, 19.838081], [9.474342, 4.579195, 22.349071], [7.183256, 5.020115, 24.029507], [8.710647, 6.783793, 25.344405], [11.765427, 4.138276, 18.600237], [1.83739, 1.933678, 19.838081], [1.83739, 1.933678, 22.349071], [10.238037, 2.374598, 24.029507], [11.765427, 4.138276, 25.344405], [4.892171, 5.461035, 18.600237], [5.655866, 3.256437, 19.838081], [5.655866, 3.256437, 22.349071], [3.36478, 3.697357, 24.029507], [4.892171, 5.461035, 25.344405], [7.946952, 2.815517, 18.600237], [8.710647, 0.610919, 19.838081], [8.710647, 0.610919, 22.349071], [6.419561, 1.051839, 24.029507], [7.946952, 2.815517, 25.344405], [4.128476, 1.492759, 18.600237], [10.238037, 8.547471, 19.838081], [10.238037, 8.547471, 22.349071], [7.946951, 8.988391, 24.029507], [4.128476, 1.492759, 25.344405], [0.31, 0.17, 18.600237], [6.419561, 7.224713, 19.838081], [6.419561, 7.224713, 22.349071], [14.820208, 7.665633, 24.029507], [0.31, 0.17, 25.344405]]}, "relaxed": {"symbols": ["Ga", "Ge", "Te", "Ge", "Ga", "Te", "Ga", "Ge", "Te", "Ge", "Ga", "Te", "Ga", "Ge", "Te", "Ge", "Ga", "Te", "Ga", "Ge", "Te", "Ge", "Ga", "Te", "Ga", "Ge", "Te", "Ge", "Ga", "Te", "Ga", "Ge", "Te", "Ge", "Ga", "Te", "Ga", "Ge", "Te", "Ge", "Ga", "Te", "Se", "In", "Se", "In", "Se", "Se", "In", "Se", "In", "Se", "Se", "In", "Se", "In", "Se", "Se", "In", "Se", "In", "Se", "Se", "In", "Se", "In", "Se", "Se", "In", "Se", "In", "Se", "Se", "In", "Se", "In", "Se"], "cell": [[10.691732, 0.0, 0.0], [5.345866, 9.259311, 0.0], [0.0, 0.0, 32.584473]], "positions": [[9.163107, 7.931737, 13.917384], [9.163314, 7.935279, 11.49008], [10.693349, 6.17438, 15.193433], [8.400204, 5.731869, 10.690116], [8.400521, 5.731477, 8.264451], [10.691726, 6.172967, 7.00052], [12.980771, 6.61496, 13.919445], [12.983079, 6.614997, 11.490379], [3.811257, 4.844924, 15.179656], [12.219484, 4.409362, 10.690375], [12.219414, 4.409257, 8.264477], [3.818623, 4.850157, 7.000192], [6.10678, 5.295386, 13.915147], [6.10782, 5.292721, 11.48959], [7.631476, 3.537216, 15.166952], [5.34593, 3.086709, 10.690711], [5.34593, 3.086339, 8.264525], [7.636827, 3.527289, 7.0], [9.931804, 3.9701, 13.91897], [9.928709, 3.968477, 11.490186], [11.455147, 2.201629, 15.190252], [9.164899, 1.763597, 10.689956], [9.164572, 1.7639, 8.264394], [11.455742, 2.204783, 7.000301], [3.052036, 2.645376, 13.916179], [3.05446, 2.644255, 11.489685], [4.588289, 0.873962, 15.166342], [2.291063, 0.440679, 10.68952], [2.29146, 0.4407, 8.264359], [4.582396, 0.882043, 7.000014], [6.876022, 1.321971, 13.913331], [6.87459, 1.323145, 11.488972], [13.755164, 8.823911, 15.183392], [11.45519, 8.3778, 10.690409], [11.455387, 8.377587, 8.264446], [13.746362, 8.818827, 7.000154], [0.001872, 0.000655, 13.917402], [0.001089, 0.000224, 11.490466], [6.869419, 7.496596, 15.191149], [4.582226, 7.055502, 10.68942], [4.581882, 7.054897, 8.264311], [6.873257, 7.49555, 7.000339], [12.522053, 8.103876, 18.844562], [13.291891, 5.900195, 20.080655], [13.295079, 5.901454, 22.592663], [11.001035, 6.343034, 24.272472], [12.5274, 8.106109, 25.583453], [8.710179, 6.783387, 18.83848], [9.478192, 4.580839, 20.081505], [9.476363, 4.57939, 22.593038], [7.182311, 5.02045, 24.272319], [8.709496, 6.783213, 25.583672], [11.767364, 4.14, 18.836549], [1.832845, 1.934397, 20.083046], [1.836307, 1.93399, 22.59483], [10.238248, 2.373942, 24.27245], [11.764185, 4.138527, 25.583228], [4.901137, 5.465817, 18.848588], [5.655975, 3.258411, 20.08704], [5.657807, 3.257182, 22.597027], [3.364369, 3.697415, 24.272465], [4.890514, 5.461127, 25.583622], [7.95002, 2.80569, 18.859885], [8.71334, 0.60608, 20.084371], [8.712251, 0.607995, 22.595412], [6.419251, 1.051889, 24.272536], [7.946055, 2.815393, 25.583251], [4.122602, 1.500449, 18.860612], [10.23748, 8.543354, 20.083223], [10.238374, 8.547578, 22.594481], [7.94592, 8.98801, 24.272174], [4.127047, 1.492545, 25.583381], [0.308854, 0.16813, 18.837226], [6.421698, 7.226159, 20.082595], [6.422265, 7.226001, 22.594755], [14.820081, 7.666451, 24.272187], [0.30876, 0.169933, 25.584473]]}}, "notes_on_the_results": {"warnings": ["One barrier is too near zero for this method to settle the type of alignment."]}, "run_times": ["r²SCAN+rVV10 relaxation of a free sheet in VASP, on 8×8 k-points, 2 runs (5 to 6 atoms): 556 to 721 s each on 16 vCPUs (AMD EPYC).", "r²SCAN and HSE06 bands of a free sheet in VASP, on 12×12 k-points, 2 runs (5 to 6 atoms): 525 to 1,013 s each on 16 vCPUs (AMD EPYC, Intel Xeon).", "r²SCAN bands of a free sheet with spin–orbit coupling in VASP, on 24×24 k-points, 2 runs (5 to 6 atoms): 362 to 746 s each on 16 vCPUs (AMD EPYC).", "r²SCAN+rVV10 search for the stack's spacing in VASP, on 2×2 k-points (77 atoms): 1,724 s on 60 vCPUs (Intel Xeon).", "r²SCAN+rVV10 relaxation of the stack in VASP, on 2×2 k-points (77 atoms): 1,057 s on 60 vCPUs (Intel Xeon).", "r²SCAN+rVV10 energy and dipole of the stack in VASP, on 2×2 k-points (77 atoms): 637 s on 60 vCPUs (Intel Xeon).", "r²SCAN+rVV10 energy and dipole of the stack's lower sheet in VASP, on 2×2 k-points (42 atoms): 447 s on 60 vCPUs (Intel Xeon).", "r²SCAN+rVV10 energy and dipole of the stack's upper sheet in VASP, on 2×2 k-points (35 atoms): 189 s on 60 vCPUs (Intel Xeon)."]}